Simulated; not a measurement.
{"formula": "CdMnO3", "space_group": "R-3", "property": "relaxed structure and formation energy", "method": {"name": "r²SCAN+U (U = 1.7 eV on Mn)", "program": "dft", "known_error": "On oxides and halides with a U in our tests, it missed measured formation enthalpies by 0.03 eV per atom and volumes by 1% on average. Its competing phases and elements may have used any of our builds. Put on one zero, their energies agreed within 0.13 meV per atom in nine of ten, but about one magnetic run in fifty ended in another state."}, "notes": ["A learned potential took the relaxation's first steps, and DFT finished it. No distortion of lower symmetry was looked for, except any that an order of spins or orbitals brings, so the crystal may be unstable against one.", "The hull is built from a list of measured and predicted phases of these elements, in the same method. Most of those were relaxed by a learned potential and then loosely by DFT, which in a few left the potential's cell as it was.", "The energies of the metals with a U, and of O₂, F₂ and Cl₂, each have a shift that is fitted to measured formation enthalpies.", "The formation energy is relative to hcp Cd, Mn's fitted energy and O₂'s fitted energy.", "In our tests on oxides, the gap in r²SCAN with a U missed measured ones by 0.5 eV on average, and was about as often too wide as too narrow.", "r²SCAN+U can choose the wrong magnetic order, or give one to a crystal that really has none."], "structure": {"cell": {"a": 5.118, "c": 14.913}, "sites": [["Cd", "6c", 0, 0, 0.1341], ["Mn", "6c", 0, 0, 0.3387], ["O", "18f", 0.0112, 0.3912, 0.9286]], "relaxed_in": "r²SCAN+U (U = 1.7 eV on Mn)", "before_relaxation": {"source": "a calculated one from the Open Quantum Materials Database", "space_group": "R-3", "cell": {"a": 5.18, "c": 14.726}, "sites": [["Cd", "6c", 0, 0, 0.1323], ["Mn", "6c", 0, 0, 0.3392], ["O", "18f", 0.0115, 0.3927, 0.9272]]}}, "values": {"formation_energy_eV_per_atom": -1.684, "energy_above_hull_meV_per_atom": 20, "band_gap_eV": 1.92, "gap_is_direct": false, "least_direct_gap_eV": 2.03, "density_g_per_cm3": 6.34, "volume_Å3_per_atom": 11.28, "magnetic_order": "ferromagnetic", "kind_of_order_is_decided_in_this_method": true, "net_moment_μB_per_formula_unit": 3.0, "dimensions_of_bonding": 3, "is_polar": false, "nearest_neighbours_Å": {"Mn–O": 1.91, "Cd–O": 2.18}, "neighbours": {"Cd": "6 O (3 at 2.18 and 3 at 2.45 Å) [CdO₆ octahedron, uneven bonds, angles 66 to 103°]", "Mn": "6 O (3 at 1.91 and 3 at 1.92 Å) [MnO₆ octahedron, angles 79 to 99°]", "O": "2 Mn at 1.91 and 1.92 Å (101° apart) and 2 Cd at 2.18 and 2.45 Å"}, "shortest_distances_of_other_pairs_Å": {"Mn–Mn": 2.96, "Cd–Mn": 3.05, "Cd–Cd": 3.11}, "lowest_mixture_of_other_formulas": [{"formula": "Cd2Mn3O8", "space_group": "C2/m", "share_of_atoms": 0.867, "formation_energy_eV_per_atom": -1.761, "structure_is_from": "the Materials Project"}, {"formula": "CdO", "space_group": "Fm-3m", "share_of_atoms": 0.133, "formation_energy_eV_per_atom": -1.331, "structure_is_from": "the Materials Project"}], "energy_above_that_mixture_meV_per_atom": 20}, "notes_on_the_results": {"notes": ["Through its 6 O, Cd shares a face with 1 Mn, edges with 3 Cd, and corners with 9 Mn. Through its 6 O, Mn shares a face with 1 Cd, edges with 3 Mn, and corners with 9 Cd.", "Learned potentials relaxed some other structures of this formula and put them higher, and DFT didn't calculate them. The nearest are in space groups Pnma and Pm-3m, and are estimated to lie about 130 and 205 meV per atom higher.", "The relaxed crystal is itself among the listed phases, one built by analogy.", "Occupations of the d shells' natural orbitals, out of 1 for each spin, with U = 1.7 eV on Mn: Mn, majority 0.99 × 3, 0.50 × 2 and minority 0.31 × 2, 0.12 × 2, 0.11.", "The band gap is indirect, from a point near k = (0.32, 0.13, 0.71) to a point near k = (0.56, −0.4, 0.98). Both edges of the gap belong to the majority spin. The least direct gap within one spin lies at a point near k = (0.24, 0.33, 0.96). Here k is in the reciprocal axes of the conventional cell."]}, "run_times": {"relaxation_and_ground_state": ["The learned potential PET-OMat, first guess at the structure, which DFT may not use (10 atoms): 9 s on 4 vCPUs (AMD EPYC).", "r²SCAN+U single point, 8 runs (spin-polarised): from 5 s (10 atoms, 98 k-points) to 19 s (10 atoms, 98 k-points, light settings) on 4 vCPUs, summing to 97 s.", "r²SCAN+U single point, 9 runs (spin-polarised): from 9 s (40 atoms, 25 k-points, light settings) to 32 s (40 atoms, 128 k-points) on 16 vCPUs (Intel Xeon), summing to 2.5 min.", "r²SCAN+U relaxation, 2 runs (spin-polarised): 9 s (10 atoms, 98 k-points, 6 steps) and 23 s (20 atoms, 48 k-points, 5 steps) on 16 vCPUs (Intel Xeon).", "r²SCAN+U single point (10 atoms, 98 k-points, light settings): 9 s on 4 vCPUs (Intel Xeon).", "r²SCAN+U single point with band energies, 3 runs (10 atoms, 8×8×8 k-mesh, spin-polarised): from 10 s (bands at 39 k-points) to 15 s (bands at 92 k-points) on 16 vCPUs (Intel Xeon), summing to 39 s.", "Together these used 66 vCPU-minutes."]}}